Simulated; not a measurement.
{"formula": "Pt3InSb2", "space_group": "Cmcm", "property": "Mössbauer parameters", "of": {"nucleus": "121Sb"}, "method": {"name": "r²SCAN", "program": "dft", "known_error": "In our tests its isomer shifts missed 16 measured ones by 0.5 mm/s on average, and its quadrupole couplings missed 83 measured ones of various elements, three of them Sb's, by 10% in the median."}, "notes": ["The parameters are for atoms at rest. Velocities are for the γ ray of 37.13 keV. The coupling is eQVzz, for the ground level's tabulated quadrupole moment Q of −543 mb (Stone, IAEA, INDC(NDS)-0833, 2021).", "The isomer shift is against InSb, from the density at the nucleus by a straight line that is fitted to the measured shifts of 16 sites. In our tests that line put InSb itself at +0.47 mm/s, and not at zero. How well it ranks similar crystals hasn't been tested.", "Spin–orbit coupling is left out, which can move the gradients at and beside Pt, In and Sb. In our tests it moved some heavy elements' by next to nothing, and Bi's in Bi₂Se₃ by over half."], "caution": "Some of these results are doubtful; see the notes after them.", "values": {"sites": {"Sb": {"isomer_shift_mm_per_s": 0.19, "quadrupole_coupling_mm_per_s": 0.25}}}, "structure": {"cell": {"a": 12.478, "b": 7.183, "c": 5.49}, "sites": [["Pt", "4a", 0, 0, 0], ["Pt", "8e", 0.328, 0, 0], ["In", "4c", 0, 0.343, 0.25], ["Sb", "8g", 0.162, 0.8287, 0.25]], "relaxed_in": "r²SCAN", "starting_structure": "a guess, made by putting other elements into another crystal's structure, and relaxing or resizing it with learned potentials"}, "ground_state": {"method": "r²SCAN", "program": "dft", "energy_above_hull_meV_per_atom": 0, "magnetic_order": "none"}, "notes_on_the_results": {"notes": ["At Sb, a coarser mesh of k-points changes the quadrupole coupling by 0.11 mm/s.", "So its gradient, in 10²¹ V/m², isn't given as a value: Vzz = −0.57 at 36° to its shortest bond (to Pt) and η = 0.40.", "By Löwdin's projections, Sb's valence shell holds 1.68 s and 3.23 p electrons, of which the p orbital along the axis of Vzz holds 1.07 electrons, and the two across it 1.08 each on average. These counts move charge from anions to cations, so they compare only between sites with like neighbours, and to about 0.03 electron. In our tests an imbalance of under 0.2 electron followed the gradient poorly. In a few test crystals an s electron was worth about −19 mm/s of shift, and a p electron +1."]}, "run_times": {"this_property": ["r²SCAN single point with electric field gradients, 2 runs (12 atoms): 11 s (360 k-points) and 18 s (864 k-points) on 16 vCPUs (AMD EPYC).", "r²SCAN single point (12 atoms, 360 k-points): 15 s on 16 vCPUs (AMD EPYC).", "Together these used 12 vCPU-minutes."]}}